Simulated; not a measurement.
{"material": "Cmc2₁ MoP₂(010) on Cmcm ScSi(001)", "family": "joints between two conductors", "design": {"substrate": "ScSi", "film": "MoP2", "fit": 1}, "method": "One abrupt interface between two stoichiometric slabs in vacuum, at 0 K, with the film strained to the substrate. Indices are on the axes of each space group's standard setting. Each crystal was relaxed beforehand in r²SCAN+rVV10 in VASP. The learned potential PET-MAD ranked its faces and endings, and with D3 chose the arrangement, and but for magnetic metals and some other magnets set the film's thinning and inner displacements and each slab's far face, which DFT holds as they are. r²SCAN+rVV10 in our DFT code (PAW, 480 eV, dipole correction) relaxed up to 6 Å on each side of the interface, and the same atoms of each slab alone, for up to three pairs of endings. The values are those of the pair with the highest work of separation less the cost of its two cuts, which is the potential's less what the bare slabs gain in DFT.", "check_against_measurements": {"summary": "The works were compared with published values for 30 pairs. The 6 pairs of solid elements, whose values rest on estimated surface energies, were 0.27 J/m² off (root mean square), but the 24 of a metal on a carbide, nitride or boride, mostly measured as liquid drops and then raised by 28% (the median by which the solid metals' calculated surface energies exceed their liquids' measured surface tensions), were 1.3 J/m² too high on average, and their differences hardly beat predicting none (1.15 against 1.26 J/m²). The work functions of 41 faces, nearly all of elements, were 0.31 eV off, and 0.11 eV too low on average. Works between other compounds, and the distance, are unchecked. About a fifth of the library was added after this comparison: most of its magnets, ordered alloys and semimetals, every crystal of over 24 atoms, and those with Pr, Nd or a noble gas.", "properties": {"work of separation": {"bar": "missed, with an error in a change of 1.18 J/m², against a bar of 0.45 and 1.44 for predicting no change", "least_change_taken_as_resolved": "1.45 J/m²"}, "contact potential": {"bar": "missed, with an error in a change of 0.41 eV, against a bar of 0.30 and 0.82 for predicting no change", "least_change_taken_as_resolved": "0.45 eV"}}}, "warnings": ["Nothing tests how far the two crystals would react in time, or whether this interface could be grown. Other faces, endings or oxygen contents can give very different values."], "caution": "Some of these results are doubtful; see the notes after them.", "substrate": {"formula": "ScSi", "space_group": "Cmcm", "lattice_lengths_A": [3.986, 9.885, 3.663], "face": "(001)", "cells_in_the_ending": 1, "outer_planes_before_relaxing": "ScSi, ScSi at 1.8 Å", "on_the_relaxed_bare_face": "each element's outermost atom lies at a depth of 0.0 Å for Si and 0.1 Å for Sc", "bare_work_function_eV": 3.73}, "film": {"formula": "MoP2", "space_group": "Cmc2_1", "lattice_lengths_A": [3.156, 11.183, 4.99], "face": "(010)", "cells_in_the_ending": 1, "outer_planes_before_relaxing": "P, MoP at 1.3 Å", "on_the_relaxed_bare_face": "each element's outermost atom lies at a depth of 0.0 Å for P and 1.2 Å for Mo", "note": "The lattice lengths are the unstrained crystal's, and the bare levels the strained film's.", "bare_work_function_eV": 4.92}, "fit": "5 cells of MoP₂(010) on 4 of ScSi(001), with [201] along [100], in 78.8 Å² and 146 atoms; the film is strained by +1.9% and −1.8% in the plane and +0.2% along its normal", "values": {"work_of_separation_J_per_m2": 1.78, "shortest_distance_across_A": 2.21, "contact_potential_eV": 1.19}, "standard_errors": {}, "definitions": {"work_of_separation_J_per_m2": "The energy to part the interface into two relaxed slabs, with the film still strained.", "shortest_distance_across_A": "The shortest distance between an atom of the substrate and one of the film.", "contact_potential_eV": "The film's work function less the substrate's, on the bare faces that join."}, "search": ["the learned potential PET-MAD, with D3's dispersion, relaxed 32 placings, and has a work of separation of 2.23 J/m² for this one", "ScSi ends, before relaxing and in one cell of its face, in ScSi, ScSi at 1.8 Å", "MoP₂ ends, before relaxing and in one cell of its face, in P, MoP at 1.3 Å"], "other_endings": [], "bonding": "shortest distance across 2.21 Å (P–Si, the film's atom first); contacts within 1.17 times their covalent radii and 0.7 Å of both atoms' shortest: P–Si 3.8 per nm² at 2.21–2.33 Å, P–Sc 12.7 per nm² at 2.48–2.88 Å, Mo–Si 2.5 per nm² at 2.72–2.85 Å, Mo–Sc 2.5 per nm² at 3.06 Å", "structure": {"cell_A": [[7.972, 0.0, 0.0], [3.986, 9.885, 0.0], [0.0, 0.0, 43.2]], "symbols": "Sc Si Sc Si Sc Si Sc Si Sc Si Sc Si Sc Si Sc Si Sc Si Sc Si Sc Si Sc Si Sc Si Sc Si Sc Si Sc Si Sc Si Sc Si Sc Si Sc Si Sc Si Sc Si Sc Si Sc Si Sc Si Sc Si Sc Si Sc Si P Mo P P Mo P P Mo P P Mo P P Mo P P Mo P P Mo P P Mo P P Mo P P Mo P P Mo P P Mo P P Mo P P Mo P P Mo P P Mo P P Mo P P Mo P P Mo P P Mo P P Mo P P Mo P P Mo P P Mo P P Mo P P Mo P P Mo P P Mo P P Mo P P Mo P", "substrate_atoms": 56, "positions_from_the_learned_potential_A": [[1.99, 3.58, 7.56], [1.99, 0.59, 7.44], [3.99, 1.36, 9.32], [3.99, 4.14, 9.35], [1.99, 3.53, 11.18], [1.99, 0.77, 11.18], [3.99, 1.38, 13.0], [3.99, 4.15, 13.0], [2.0, 3.52, 14.78], [1.99, 0.77, 14.82], [4.01, 1.43, 16.52], [3.91, 4.19, 16.65], [1.83, 3.55, 18.47], [2.54, 0.82, 18.68], [3.99, 8.52, 7.56], [3.99, 5.54, 7.44], [5.98, 6.3, 9.32], [5.98, 9.08, 9.35], [3.99, 8.47, 11.18], [3.99, 5.71, 11.18], [5.98, 6.32, 13.0], [5.98, 9.09, 13.0], [4.02, 8.48, 14.81], [3.98, 5.73, 14.81], [5.87, 6.38, 16.7], [6.01, 9.17, 16.74], [3.97, 8.55, 18.83], [3.85, 5.77, 18.56], [5.98, 3.58, 7.56], [5.98, 0.59, 7.44], [7.97, 1.36, 9.32], [7.97, 4.14, 9.35], [5.98, 3.53, 11.18], [5.98, 0.77, 11.18], [7.97, 1.38, 13.0], [7.97, 4.15, 13.0], [5.95, 3.53, 14.8], [6.0, 0.77, 14.8], [7.98, 1.37, 16.64], [7.96, 4.09, 16.56], [5.88, 3.62, 18.48], [5.85, 0.82, 18.34], [7.97, 8.52, 7.56], [7.97, 5.54, 7.44], [9.97, 6.3, 9.32], [9.97, 9.08, 9.35], [7.97, 8.47, 11.18], [7.97, 5.71, 11.18], [9.96, 6.32, 13.0], [9.96, 9.09, 13.0], [7.97, 8.48, 14.83], [7.94, 5.72, 14.81], [9.97, 6.34, 16.57], [10.05, 9.04, 16.6], [8.12, 8.48, 18.43], [7.89, 5.7, 18.24], [4.98, 5.78, 35.76], [7.08, 5.9, 34.42], [3.93, 4.44, 34.37], [5.52, 6.43, 32.68], [5.5, 3.93, 32.45], [3.34, 3.74, 31.26], [6.12, 4.7, 30.15], [5.9, 6.9, 28.96], [5.12, 3.46, 28.69], [4.32, 7.42, 27.13], [4.3, 4.92, 26.86], [4.53, 2.72, 25.67], [4.93, 5.74, 24.58], [7.1, 5.91, 23.4], [3.91, 4.48, 23.17], [5.53, 6.37, 21.52], [3.13, 5.9, 21.31], [3.66, 3.83, 20.09], [8.17, 9.74, 35.76], [10.27, 9.85, 34.42], [7.12, 8.39, 34.37], [4.73, 0.49, 32.68], [8.68, 7.88, 32.45], [6.53, 7.7, 31.26], [9.31, 8.66, 30.15], [5.1, 0.97, 28.96], [8.3, 7.42, 28.69], [3.52, 1.49, 27.13], [7.49, 8.88, 26.86], [7.72, 6.68, 25.67], [8.12, 9.65, 24.55], [10.29, 9.83, 23.35], [7.08, 8.41, 23.1], [4.63, 0.39, 21.53], [2.31, 0.0, 21.26], [6.35, 7.75, 20.08], [7.37, 3.81, 35.76], [9.47, 3.92, 34.42], [6.32, 2.46, 34.37], [7.91, 4.45, 32.68], [7.89, 1.95, 32.45], [5.73, 1.76, 31.26], [8.51, 2.72, 30.15], [8.29, 4.92, 28.96], [7.51, 1.49, 28.69], [6.71, 5.44, 27.13], [6.69, 2.94, 26.86], [6.92, 0.75, 25.67], [7.35, 3.75, 24.6], [9.52, 3.94, 23.38], [6.31, 2.42, 23.25], [7.89, 4.42, 21.6], [5.55, 3.91, 21.5], [5.84, 1.75, 20.4], [10.56, 7.76, 35.76], [4.69, 7.87, 34.42], [9.51, 6.42, 34.37], [11.1, 8.4, 32.68], [3.1, 5.9, 32.45], [8.92, 5.72, 31.26], [3.73, 6.68, 30.15], [11.48, 8.87, 28.96], [2.72, 5.44, 28.69], [9.9, 9.4, 27.13], [9.88, 6.9, 26.86], [2.14, 4.7, 25.67], [10.52, 7.69, 24.56], [4.69, 7.88, 23.33], [9.52, 6.42, 23.12], [11.09, 8.39, 21.35], [8.66, 7.84, 21.36], [8.92, 5.7, 20.18], [1.79, 1.83, 35.76], [3.89, 1.94, 34.42], [0.74, 0.49, 34.37], [2.33, 2.47, 32.68], [6.29, 9.86, 32.45], [4.14, 9.67, 31.26], [2.93, 0.75, 30.15], [2.71, 2.94, 28.96], [5.91, 9.39, 28.69], [9.1, 3.47, 27.13], [1.11, 0.97, 26.86], [5.33, 8.66, 25.67], [1.76, 1.74, 24.56], [3.91, 1.94, 23.39], [0.77, 0.47, 23.1], [2.39, 2.47, 21.52], [7.95, 2.04, 21.47], [8.34, 1.3, 19.24]], "relaxed_positions_A": [[1.99, 3.58, 7.56], [1.99, 0.59, 7.44], [3.99, 1.36, 9.32], [3.99, 4.14, 9.35], [1.99, 3.53, 11.18], [1.99, 0.77, 11.18], [3.99, 1.38, 13.0], [3.99, 4.15, 13.0], [2.0, 3.57, 14.8], [1.99, 0.8, 14.86], [4.0, 1.45, 16.58], [3.92, 4.23, 16.72], [1.83, 3.58, 18.53], [2.48, 0.83, 18.74], [3.99, 8.52, 7.56], [3.99, 5.54, 7.44], [5.98, 6.3, 9.32], [5.98, 9.08, 9.35], [3.99, 8.47, 11.18], [3.99, 5.71, 11.18], [5.98, 6.32, 13.0], [5.98, 9.09, 13.0], [4.02, 8.51, 14.82], [3.98, 5.73, 14.84], [5.89, 6.4, 16.76], [6.01, 9.19, 16.78], [3.94, 8.66, 18.92], [3.84, 5.87, 18.59], [5.98, 3.58, 7.56], [5.98, 0.59, 7.44], [7.97, 1.36, 9.32], [7.97, 4.14, 9.35], [5.98, 3.53, 11.18], [5.98, 0.77, 11.18], [7.97, 1.38, 13.0], [7.97, 4.15, 13.0], [5.95, 3.58, 14.85], [5.98, 0.78, 14.82], [7.95, 1.37, 16.66], [7.98, 4.11, 16.59], [5.92, 3.6, 18.54], [5.79, 0.78, 18.42], [7.97, 8.52, 7.56], [7.97, 5.54, 7.44], [9.97, 6.3, 9.32], [9.97, 9.08, 9.35], [7.97, 8.47, 11.18], [7.97, 5.71, 11.18], [9.96, 6.32, 13.0], [9.96, 9.09, 13.0], [7.96, 8.52, 14.85], [7.94, 5.76, 14.83], [9.95, 6.34, 16.6], [10.05, 9.05, 16.65], [8.11, 8.47, 18.5], [7.88, 5.69, 18.32], [5.01, 5.76, 35.83], [7.11, 5.88, 34.49], [3.95, 4.42, 34.44], [5.55, 6.41, 32.75], [5.52, 3.91, 32.52], [3.37, 3.72, 31.33], [6.15, 4.68, 30.22], [5.92, 6.88, 29.03], [5.14, 3.45, 28.76], [4.34, 7.4, 27.2], [4.33, 4.9, 26.93], [4.55, 2.71, 25.74], [4.95, 5.71, 24.64], [7.13, 5.89, 23.45], [3.93, 4.45, 23.23], [5.57, 6.38, 21.62], [3.18, 5.9, 21.36], [3.68, 3.8, 20.18], [8.2, 9.72, 35.83], [10.3, 9.83, 34.49], [7.14, 8.38, 34.44], [4.75, 0.48, 32.75], [8.71, 7.86, 32.52], [6.55, 7.68, 31.33], [9.33, 8.64, 30.22], [5.12, 0.95, 29.03], [8.33, 7.4, 28.76], [3.55, 1.47, 27.2], [7.51, 8.86, 26.93], [7.74, 6.66, 25.74], [8.14, 9.64, 24.63], [10.31, 9.84, 23.41], [7.14, 8.38, 23.16], [4.64, 0.39, 21.63], [2.33, -0.04, 21.32], [6.33, 7.74, 20.15], [7.4, 3.79, 35.83], [9.5, 3.9, 34.49], [6.34, 2.45, 34.44], [7.94, 4.43, 32.75], [7.91, 1.93, 32.52], [5.76, 1.75, 31.33], [8.54, 2.71, 30.22], [8.31, 4.9, 29.03], [7.53, 1.47, 28.76], [6.73, 5.42, 27.2], [6.72, 2.93, 26.93], [6.95, 0.73, 25.74], [7.37, 3.73, 24.66], [9.54, 3.93, 23.42], [6.32, 2.42, 23.3], [7.93, 4.42, 21.62], [5.58, 3.9, 21.56], [5.83, 1.73, 20.49], [10.59, 7.74, 35.83], [4.72, 7.85, 34.49], [9.53, 6.4, 34.44], [11.13, 8.38, 32.75], [3.13, 5.88, 32.52], [8.95, 5.7, 31.33], [3.75, 6.66, 30.22], [11.5, 8.86, 29.03], [2.75, 5.42, 28.76], [9.92, 9.38, 27.2], [9.91, 6.88, 26.93], [2.16, 4.68, 25.74], [10.54, 7.67, 24.62], [4.73, 7.87, 23.39], [9.55, 6.41, 23.18], [11.19, 8.43, 21.46], [8.75, 7.85, 21.42], [8.95, 5.74, 20.25], [1.82, 1.81, 35.83], [3.92, 1.92, 34.49], [0.76, 0.47, 34.44], [2.36, 2.45, 32.75], [6.32, 9.84, 32.52], [4.16, 9.65, 31.33], [2.96, 0.73, 30.22], [2.73, 2.92, 29.03], [5.94, 9.38, 28.76], [9.13, 3.45, 27.2], [1.14, 0.95, 26.93], [5.35, 8.64, 25.74], [1.76, 1.74, 24.62], [3.93, 1.94, 23.44], [0.79, 0.48, 23.14], [2.42, 2.46, 21.53], [7.96, 2.03, 21.48], [8.25, 1.48, 19.16]], "largest_force_eV_per_A": 0.052}, "notes_on_the_results": {"warnings": ["The joined cell has rearranged, moving an atom of P in MoP₂ by 2.0 Å, and another search could end elsewhere."]}, "run_times": ["structure search with the learned potential PET-MAD and D3 (146 atoms): 258 s on 16 vCPUs (AMD EPYC).", "r²SCAN+rVV10 relaxation of a slab in our DFT code, 3 runs (56 to 146 atoms): 64 to 354 s each on 16 vCPUs (AMD EPYC, Intel Xeon).", "r²SCAN+rVV10 single point of a slab in our DFT code, 3 runs (56 to 146 atoms): 42 to 442 s each on 16 vCPUs (Intel Xeon)."]}